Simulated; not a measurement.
{"material": "amorphous Ta₀.₇In₀.₃O₂.₂ on GaN", "family": "amorphous insulators on GaN and silicon carbide", "design": {"channel": "GaN", "host": "Ta", "guest": "In", "share": 0.3, "nitrogen": 0}, "what": "one periodic stack of amorphous Ta₀.₇In₀.₃O₂.₂ and GaN(0001), with two interfaces", "formula": "Ga120In10Ta24H18N120O84", "method": "Quenched from the melt with the learned potential PET-MAD, and partly relaxed in r²SCAN with the channel's inner planes held. The barriers use this stack's line-up, HSE06 edges for the channel, and dielectric-dependent PBE0 edges for the vibrating glass. The channel is two mirrored halves, whose backs are capped with hydrogen and face each other across a gap.", "check_against_measurements": {"summary": "Barriers for holes were compared with 18 photoemission values from three groups, mostly of simple oxides on GaN. A change of insulator within one group's values was 0.63 eV off, against 1.03 eV for predicting no change, but among the metal oxides alone it was hardly better than predicting no change. Barriers for electrons failed the same check (1.6 eV off, no better than no change), and oxynitrides, the interface's own dipole and the other properties are unchecked.", "properties": {"barrier for holes": {"bar": "missed, with an error in a change of 0.63 eV, where 0.5 was allowed and predicting no change gives 1.03", "least_change_taken_as_resolved": "0.65 eV"}}, "failed": {"barrier for electrons": "an error in a change of 1.63 eV, against a bar of 0.50 and 1.60 for predicting no change"}}, "known_limit": "Against 12 measured cases on GaN and SiC, ten of this method's conduction edges were within about 0.8 eV, as often high as low. MgO's was about 3 eV too low, and that of an oxide of Al and Ti 1.5 eV too high. So a change in the barrier for electrons between insulators was no better than predicting none.", "caveats": ["By our own rule, a cell is partly crystallised if its cations' strongest Bragg peak is over half a perfect crystal's. Glassy ones have 0.15 to 0.4 of it, and some lie between.", "The hybrid's gaps of these glasses can miss those of real films by about 2 eV either way. Silica's is 9.9 eV against a measured 8.9 (Afanas'ev and Stesmans, 2000), and MgO's barriers on GaN are 2.3 eV for holes and 0.1 for electrons, against a measured 1.2 and 2.8 (Supardan and colleagues, 2019)."], "against_photoemission": "This very pair wasn't compared. In the check's Ta₂O₅ on GaN, the insulator's conduction edge over the channel's valence edge is 0.78 eV above one group's measured value, and the barrier for holes is 0.44 eV above one group's measured value. This design may miss by another amount.", "quench_ps": 13.8, "partly_crystallised": false, "strongest_bragg_peak_of_the_cations": 0.239, "barriers_ev": {"electrons": 0.832, "holes": 1.425}, "r2scan_gap_at_one_k_point_ev": 2.367, "largest_force_left_ev_angstrom": 0.091, "structure_from_learned_potential": {"lattice_angstrom": [[9.567, 5.524, 0.0], [-9.567, 5.524, 0.0], [0.0, 0.0, 46.241]], "sites_fractional": [["Ga", 0.0017, 0.5004, 0.6062], ["Ga", 0.1674, 0.8343, 0.6093], ["Ga", 0.0035, 0.002, 0.6041], ["Ga", 0.1679, 0.336, 0.6076], ["Ga", 0.3351, 0.6674, 0.609], ["Ga", 0.3365, 0.1679, 0.6085], ["Ga", 0.5012, 0.4984, 0.6056], ["Ga", 0.6652, 0.8324, 0.6067], ["Ga", 0.5034, 0.0024, 0.6047], ["Ga", 0.6682, 0.3328, 0.6065], ["Ga", 0.8351, 0.6645, 0.6045], ["Ga", 0.8341, 0.1674, 0.6056], ["N", 0.1686, 0.6685, 0.5939], ["N", 0.3336, 0.0011, 0.5935], ["N", 0.1713, 0.1702, 0.5938], ["N", 0.3346, 0.5004, 0.5932], ["N", 0.5014, 0.8335, 0.5929], ["N", 0.501, 0.3315, 0.5925], ["N", 0.6671, 0.6663, 0.5926], ["N", 0.8332, 0.9998, 0.5927], ["N", 0.6698, 0.1691, 0.5917], ["N", 0.8341, 0.4984, 0.5926], ["N", 0.0025, 0.8333, 0.5922], ["N", 0.0018, 0.3329, 0.5923], ["Ga", 0.1675, 0.6676, 0.5515], ["Ga", 0.3326, 0.0001, 0.5512], ["Ga", 0.1684, 0.1682, 0.551], ["Ga", 0.3332, 0.5003, 0.5511], ["Ga", 0.4998, 0.8326, 0.5508], ["Ga", 0.4998, 0.3325, 0.5507], ["Ga", 0.6664, 0.6666, 0.5505], ["Ga", 0.8327, 0.9999, 0.5505], ["Ga", 0.6672, 0.1672, 0.5501], ["Ga", 0.8333, 0.4992, 0.5504], ["Ga", 0.0013, 0.8331, 0.5504], ["Ga", 0.0005, 0.3333, 0.5506], ["N", 0.0, 0.5, 0.5368], ["N", 0.1667, 0.8333, 0.5368], ["N", 0.0, 0.0, 0.5368], ["N", 0.1667, 0.3333, 0.5368], ["N", 0.3333, 0.6667, 0.5368], ["N", 0.3333, 0.1667, 0.5368], ["N", 0.5, 0.5, 0.5368], ["N", 0.6667, 0.8333, 0.5368], ["N", 0.5, 0.0, 0.5368], ["N", 0.6667, 0.3333, 0.5368], ["N", 0.8333, 0.6667, 0.5368], ["N", 0.8333, 0.1667, 0.5368], ["Ga", 0.0, 0.5, 0.4944], ["Ga", 0.1667, 0.8333, 0.4944], ["Ga", 0.0, 0.0, 0.4944], ["Ga", 0.1667, 0.3333, 0.4944], ["Ga", 0.3333, 0.6667, 0.4944], ["Ga", 0.3333, 0.1667, 0.4944], ["Ga", 0.5, 0.5, 0.4944], ["Ga", 0.6667, 0.8333, 0.4944], ["Ga", 0.5, 0.0, 0.4944], ["Ga", 0.6667, 0.3333, 0.4944], ["Ga", 0.8333, 0.6667, 0.4944], ["Ga", 0.8333, 0.1667, 0.4944], ["N", 0.1667, 0.6667, 0.4806], ["N", 0.3333, 1.0, 0.4806], ["N", 0.1667, 0.1667, 0.4806], ["N", 0.3333, 0.5, 0.4806], ["N", 0.5, 0.8333, 0.4806], ["N", 0.5, 0.3333, 0.4806], ["N", 0.6667, 0.6667, 0.4806], ["N", 0.8333, 1.0, 0.4806], ["N", 0.6667, 0.1667, 0.4806], ["N", 0.8333, 0.5, 0.4806], ["N", 0.0, 0.8333, 0.4806], ["N", 1.0, 0.3333, 0.4806], ["Ga", 0.1667, 0.6667, 0.4383], ["Ga", 0.3333, 1.0, 0.4383], ["Ga", 0.1667, 0.1667, 0.4383], ["Ga", 0.3333, 0.5, 0.4383], ["Ga", 0.5, 0.8333, 0.4383], ["Ga", 0.5, 0.3333, 0.4383], ["Ga", 0.6667, 0.6667, 0.4383], ["Ga", 0.8333, 1.0, 0.4383], ["Ga", 0.6667, 0.1667, 0.4383], ["Ga", 0.8333, 0.5, 0.4383], ["Ga", 0.0, 0.8333, 0.4383], ["Ga", 1.0, 0.3333, 0.4383], ["N", 0.0, 0.5, 0.4244], ["N", 0.1667, 0.8333, 0.4244], ["N", 0.0, 0.0, 0.4244], ["N", 0.1667, 0.3333, 0.4244], ["N", 0.3333, 0.6667, 0.4244], ["N", 0.3333, 0.1667, 0.4244], ["N", 0.5, 0.5, 0.4244], ["N", 0.6667, 0.8333, 0.4244], ["N", 0.5, 0.0, 0.4244], ["N", 0.6667, 0.3333, 0.4244], ["N", 0.8333, 0.6667, 0.4244], ["N", 0.8333, 0.1667, 0.4244], ["Ga", 0.0, 0.5, 0.3821], ["Ga", 0.1667, 0.8333, 0.3821], ["Ga", 0.0, 0.0, 0.3821], ["Ga", 0.1667, 0.3333, 0.3821], ["Ga", 0.3333, 0.6667, 0.3821], ["Ga", 0.3333, 0.1667, 0.3821], ["Ga", 0.5, 0.5, 0.3821], ["Ga", 0.6667, 0.8333, 0.3821], ["Ga", 0.5, 0.0, 0.3821], ["Ga", 0.6667, 0.3333, 0.3821], ["Ga", 0.8333, 0.6667, 0.3821], ["Ga", 0.8333, 0.1667, 0.3821], ["N", 0.1667, 0.6667, 0.3683], ["N", 0.3333, 1.0, 0.3683], ["N", 0.1667, 0.1667, 0.3683], ["N", 0.3333, 0.5, 0.3683], ["N", 0.5, 0.8333, 0.3683], ["N", 0.5, 0.3333, 0.3683], ["N", 0.6667, 0.6667, 0.3683], ["N", 0.8333, 1.0, 0.3683], ["N", 0.6667, 0.1667, 0.3683], ["N", 0.8333, 0.5, 0.3683], ["N", 0.0, 0.8333, 0.3683], ["N", 1.0, 0.3333, 0.3683], ["H", 0.3333, 1.0, 0.3462], ["H", 0.1667, 0.1667, 0.3462], ["H", 0.3333, 0.5, 0.3462], ["H", 0.5, 0.8333, 0.3462], ["H", 0.6667, 0.6667, 0.3462], ["H", 0.6667, 0.1667, 0.3462], ["H", 0.8333, 0.5, 0.3462], ["H", 0.0, 0.8333, 0.3462], ["H", 1.0, 0.3333, 0.3462], ["Ga", 0.0027, 0.5022, 0.0017], ["Ga", 0.1692, 0.8357, 0.9991], ["Ga", 0.0019, 0.0034, 0.0005], ["Ga", 0.168, 0.3376, 0.9997], ["Ga", 0.3356, 0.6653, 0.9967], ["Ga", 0.3367, 0.1715, 0.0006], ["Ga", 0.5036, 0.5052, 0.0001], ["Ga", 0.6679, 0.8356, 0.0008], ["Ga", 0.5013, 0.0047, 0.9986], ["Ga", 0.6672, 0.3346, 0.0015], ["Ga", 0.8355, 0.6699, 0.0032], ["Ga", 0.8329, 0.1698, 0.0018], ["N", 0.1718, 0.6699, 0.0125], ["N", 0.3338, 0.0015, 0.0133], ["N", 0.1685, 0.1705, 0.0131], ["N", 0.3355, 0.5024, 0.0136], ["N", 0.4979, 0.8352, 0.0126], ["N", 0.5025, 0.3386, 0.0145], ["N", 0.6699, 0.6715, 0.0151], ["N", 0.8351, 0.003, 0.0139], ["N", 0.6649, 0.1675, 0.015], ["N", 0.8351, 0.5021, 0.0147], ["N", 0.0041, 0.8371, 0.0145], ["N", 0.0014, 0.3345, 0.0147], ["Ga", 0.1686, 0.6677, 0.0554], ["Ga", 0.3337, 1.0, 0.0556], ["Ga", 0.1672, 0.1676, 0.0558], ["Ga", 0.3337, 0.5008, 0.0557], ["Ga", 0.4988, 0.8334, 0.0552], ["Ga", 0.5004, 0.3344, 0.0563], ["Ga", 0.6666, 0.6672, 0.0567], ["Ga", 0.8335, 0.0001, 0.0562], ["Ga", 0.6658, 0.1662, 0.0565], ["Ga", 0.8335, 0.4998, 0.0567], ["Ga", 0.0014, 0.8342, 0.0564], ["Ga", 0.0005, 0.3332, 0.0565], ["N", 0.0, 0.5, 0.07], ["N", 0.1667, 0.8333, 0.07], ["N", 0.0, 0.0, 0.07], ["N", 0.1667, 0.3333, 0.07], ["N", 0.3333, 0.6667, 0.07], ["N", 0.3333, 0.1667, 0.07], ["N", 0.5, 0.5, 0.07], ["N", 0.6667, 0.8333, 0.07], ["N", 0.5, 0.0, 0.07], ["N", 0.6667, 0.3333, 0.07], ["N", 0.8333, 0.6667, 0.07], ["N", 0.8333, 0.1667, 0.07], ["Ga", 0.0, 0.5, 0.1123], ["Ga", 0.1667, 0.8333, 0.1123], ["Ga", 0.0, 0.0, 0.1123], ["Ga", 0.1667, 0.3333, 0.1123], ["Ga", 0.3333, 0.6667, 0.1123], ["Ga", 0.3333, 0.1667, 0.1123], ["Ga", 0.5, 0.5, 0.1123], ["Ga", 0.6667, 0.8333, 0.1123], ["Ga", 0.5, 0.0, 0.1123], ["Ga", 0.6667, 0.3333, 0.1123], ["Ga", 0.8333, 0.6667, 0.1123], ["Ga", 0.8333, 0.1667, 0.1123], ["N", 0.1667, 0.6667, 0.1262], ["N", 0.3333, 1.0, 0.1262], ["N", 0.1667, 0.1667, 0.1262], ["N", 0.3333, 0.5, 0.1262], ["N", 0.5, 0.8333, 0.1262], ["N", 0.5, 0.3333, 0.1262], ["N", 0.6667, 0.6667, 0.1262], ["N", 0.8333, 1.0, 0.1262], ["N", 0.6667, 0.1667, 0.1262], ["N", 0.8333, 0.5, 0.1262], ["N", 0.0, 0.8333, 0.1262], ["N", 1.0, 0.3333, 0.1262], ["Ga", 0.1667, 0.6667, 0.1685], ["Ga", 0.3333, 1.0, 0.1685], ["Ga", 0.1667, 0.1667, 0.1685], ["Ga", 0.3333, 0.5, 0.1685], ["Ga", 0.5, 0.8333, 0.1685], ["Ga", 0.5, 0.3333, 0.1685], ["Ga", 0.6667, 0.6667, 0.1685], ["Ga", 0.8333, 1.0, 0.1685], ["Ga", 0.6667, 0.1667, 0.1685], ["Ga", 0.8333, 0.5, 0.1685], ["Ga", 0.0, 0.8333, 0.1685], ["Ga", 1.0, 0.3333, 0.1685], ["N", 0.0, 0.5, 0.1823], ["N", 0.1667, 0.8333, 0.1823], ["N", 0.0, 0.0, 0.1823], ["N", 0.1667, 0.3333, 0.1823], ["N", 0.3333, 0.6667, 0.1823], ["N", 0.3333, 0.1667, 0.1823], ["N", 0.5, 0.5, 0.1823], ["N", 0.6667, 0.8333, 0.1823], ["N", 0.5, 0.0, 0.1823], ["N", 0.6667, 0.3333, 0.1823], ["N", 0.8333, 0.6667, 0.1823], ["N", 0.8333, 0.1667, 0.1823], ["Ga", 0.0, 0.5, 0.2247], ["Ga", 0.1667, 0.8333, 0.2247], ["Ga", 0.0, 0.0, 0.2247], ["Ga", 0.1667, 0.3333, 0.2247], ["Ga", 0.3333, 0.6667, 0.2247], ["Ga", 0.3333, 0.1667, 0.2247], ["Ga", 0.5, 0.5, 0.2247], ["Ga", 0.6667, 0.8333, 0.2247], ["Ga", 0.5, 0.0, 0.2247], ["Ga", 0.6667, 0.3333, 0.2247], ["Ga", 0.8333, 0.6667, 0.2247], ["Ga", 0.8333, 0.1667, 0.2247], ["N", 0.1667, 0.6667, 0.2385], ["N", 0.3333, 1.0, 0.2385], ["N", 0.1667, 0.1667, 0.2385], ["N", 0.3333, 0.5, 0.2385], ["N", 0.5, 0.8333, 0.2385], ["N", 0.5, 0.3333, 0.2385], ["N", 0.6667, 0.6667, 0.2385], ["N", 0.8333, 1.0, 0.2385], ["N", 0.6667, 0.1667, 0.2385], ["N", 0.8333, 0.5, 0.2385], ["N", 0.0, 0.8333, 0.2385], ["N", 1.0, 0.3333, 0.2385], ["H", 0.3333, 1.0, 0.2606], ["H", 0.1667, 0.1667, 0.2606], ["H", 0.3333, 0.5, 0.2606], ["H", 0.5, 0.8333, 0.2606], ["H", 0.6667, 0.6667, 0.2606], ["H", 0.6667, 0.1667, 0.2606], ["H", 0.8333, 0.5, 0.2606], ["H", 0.0, 0.8333, 0.2606], ["H", 1.0, 0.3333, 0.2606], ["O", 0.9882, 0.4738, 0.6454], ["O", 0.1478, 0.5593, 0.8219], ["O", 0.6765, 0.3596, 0.7976], ["Ta", 0.8028, 0.8417, 0.7667], ["O", 0.1543, 0.0104, 0.836], ["Ta", 0.0678, 0.4604, 0.856], ["O", 0.6533, 0.8374, 0.9612], ["O", 0.005, 0.2623, 0.8577], ["In", 0.4737, 0.4702, 0.8801], ["O", 0.5368, 0.8361, 0.9116], ["O", 0.8128, 0.1818, 0.9626], ["O", 0.9219, 0.7545, 0.8342], ["Ta", 0.8532, 0.3481, 0.9386], ["O", 0.1811, 0.2931, 0.9028], ["In", 0.4793, 0.5379, 0.735], ["O", 0.4882, 0.2095, 0.7533], ["In", 0.6824, 0.5187, 0.9367], ["O", 0.8271, 0.4759, 0.9147], ["Ta", 0.5174, 0.6913, 0.9342], ["O", 0.4208, 0.6631, 0.7137], ["Ta", 0.0216, 0.0577, 0.7139], ["O", 0.3456, 0.4897, 0.8421], ["O", 0.3727, 0.2614, 0.8603], ["O", 0.844, 0.6773, 0.6448], ["O", 0.1584, 0.5443, 0.8905], ["O", 0.5133, 0.0347, 0.9585], ["O", 0.7813, 0.3804, 0.7467], ["Ta", 0.9986, 0.1268, 0.8889], ["O", 0.6417, 0.4731, 0.8567], ["O", 0.9898, 0.4836, 0.9621], ["O", 0.6721, 0.193, 0.9147], ["O", 0.5251, 0.0265, 0.644], ["O", 0.6603, 0.8343, 0.7397], ["O", 0.1185, 0.0466, 0.8933], ["Ta", 0.3147, 0.1794, 0.7591], ["Ta", 0.0469, 0.8724, 0.8067], ["Ta", 0.183, 0.4344, 0.9238], ["O", 0.413, 0.4046, 0.6976], ["O", 0.9735, 0.318, 0.9146], ["O", 0.9149, 0.9582, 0.7992], ["In", 0.1693, 0.6614, 0.715], ["O", 0.9965, 0.9839, 0.9606], ["O", 0.693, 0.8269, 0.6469], ["O", 0.5375, 0.5448, 0.9616], ["O", 0.4348, 0.8001, 0.8227], ["O", 0.1726, 0.8, 0.8025], ["Ta", 0.7919, 0.5317, 0.7277], ["Ta", 0.999, 0.3487, 0.67], ["O", 0.3572, 0.9652, 0.8565], ["In", 0.3449, 0.9741, 0.6695], ["O", 0.211, 0.1225, 0.722], ["Ta", 0.5155, 0.6768, 0.8216], ["O", 0.6759, 0.3411, 0.9613], ["O", 0.3568, 0.1788, 0.6494], ["In", 0.7075, 0.3449, 0.8796], ["In", 0.8158, 0.7751, 0.8694], ["O", 0.9056, 0.8698, 0.7006], ["O", 0.8967, 0.4418, 0.8572], ["Ta", 0.9957, 0.8347, 0.9422], ["O", 0.1405, 0.4822, 0.6951], ["O", 0.6534, 0.3225, 0.6467], ["Ta", 0.67, 0.151, 0.6729], ["Ta", 0.5179, 0.8744, 0.7282], ["O", 0.3557, 0.0602, 0.9073], ["Ta", 0.8515, 0.832, 0.6607], ["O", 0.3538, 0.5767, 0.7893], ["Ta", 0.2719, 0.0717, 0.8689], ["O", 0.9702, 0.6404, 0.7142], ["O", 0.1837, 0.0207, 0.7771], ["O", 0.5201, 0.077, 0.7972], ["O", 0.1687, 0.8483, 0.6485], ["O", 0.9927, 0.9891, 0.6443], ["O", 0.4981, 0.4723, 0.6454], ["O", 0.6917, 0.0371, 0.8424], ["O", 0.8601, 0.0355, 0.9149], ["O", 0.5375, 0.3423, 0.9113], ["In", 0.6779, 0.0138, 0.9336], ["O", 0.1666, 0.3574, 0.9604], ["O", 0.3664, 0.2506, 0.8033], ["O", 0.6166, 0.0594, 0.7447], ["O", 0.6272, 0.9903, 0.6934], ["O", 0.5778, 0.2092, 0.8471], ["O", 0.3284, 0.3659, 0.7603], ["O", 0.6578, 0.778, 0.7951], ["O", 0.347, 0.6449, 0.9566], ["O", 0.8297, 0.2958, 0.6926], ["O", 0.8099, 0.1933, 0.79], ["O", 0.6905, 0.6145, 0.7466], ["O", 0.4028, 0.8147, 0.7625], ["O", 0.1558, 0.3486, 0.6476], ["Ta", 0.2975, 0.3888, 0.8043], ["Ta", 0.551, 0.3491, 0.8236], ["O", 0.8272, 0.1793, 0.6458], ["O", 0.1385, 0.6035, 0.7584], ["O", 0.3703, 0.1858, 0.9617], ["O", 0.3407, 0.8568, 0.7067], ["O", 0.6443, 0.6475, 0.9091], ["Ta", 0.5108, 0.3371, 0.6702], ["In", 0.8941, 0.1153, 0.8209], ["In", 0.343, 0.5236, 0.6726], ["O", 0.3772, 0.5311, 0.9105], ["O", 0.3588, 0.6774, 0.6475], ["O", 0.6753, 0.4613, 0.6964], ["O", 0.5144, 0.1705, 0.69], ["O", 0.6111, 0.7085, 0.8558], ["O", 0.9058, 0.9951, 0.8589], ["Ta", 0.6745, 0.2093, 0.7705], ["O", 0.1127, 0.2695, 0.8065], ["O", 0.9254, 0.0289, 0.7474], ["O", 0.5311, 0.5082, 0.8093], ["O", 0.9372, 0.7835, 0.9047], ["Ta", 0.4837, 0.1696, 0.9344], ["Ta", 0.251, 0.6925, 0.7889], ["Ta", 0.5182, 0.0066, 0.8332], ["O", 0.9267, 0.7729, 0.7704], ["O", 0.8489, 0.6815, 0.9624], ["O", 0.003, 0.184, 0.693], ["O", 0.1479, 0.8316, 0.9587]]}, "structure_after_r2scan": {"lattice_angstrom": [[9.567, 5.524, 0.0], [-9.567, 5.524, 0.0], [0.0, 0.0, 46.241]], "sites_fractional": [["Ga", 0.998, 0.4966, 0.6064], ["Ga", 0.1642, 0.8309, 0.6088], ["Ga", 0.0003, 0.9982, 0.6041], ["Ga", 0.1629, 0.3314, 0.6078], ["Ga", 0.332, 0.663, 0.609], ["Ga", 0.3334, 0.1649, 0.6084], ["Ga", 0.4984, 0.4951, 0.6057], ["Ga", 0.663, 0.8295, 0.6063], ["Ga", 0.499, 0.9984, 0.6049], ["Ga", 0.6645, 0.3297, 0.6069], ["Ga", 0.8323, 0.6618, 0.6043], ["Ga", 0.8293, 0.1633, 0.6058], ["N", 0.1654, 0.6645, 0.594], ["N", 0.3305, 0.9984, 0.5933], ["N", 0.168, 0.1669, 0.5938], ["N", 0.331, 0.4959, 0.5934], ["N", 0.4982, 0.8301, 0.5931], ["N", 0.4984, 0.3286, 0.5925], ["N", 0.664, 0.6632, 0.5925], ["N", 0.8308, 0.9974, 0.5926], ["N", 0.6658, 0.1659, 0.592], ["N", 0.8308, 0.4951, 0.5927], ["N", 0.9996, 0.8303, 0.592], ["N", 0.9975, 0.329, 0.5925], ["Ga", 0.167, 0.667, 0.5515], ["Ga", 0.3323, 0.9999, 0.5511], ["Ga", 0.168, 0.1679, 0.551], ["Ga", 0.3327, 0.4997, 0.5512], ["Ga", 0.4994, 0.8324, 0.5509], ["Ga", 0.4997, 0.3322, 0.5507], ["Ga", 0.666, 0.6662, 0.5504], ["Ga", 0.8326, 0.9998, 0.5504], ["Ga", 0.6667, 0.1671, 0.5503], ["Ga", 0.8329, 0.4988, 0.5505], ["Ga", 0.0009, 0.8328, 0.5503], ["Ga", 0.0, 0.3328, 0.5506], ["N", 0.0, 0.5, 0.5368], ["N", 0.1667, 0.8333, 0.5368], ["N", 0.0, 0.0, 0.5368], ["N", 0.1667, 0.3333, 0.5368], ["N", 0.3333, 0.6667, 0.5368], ["N", 0.3333, 0.1667, 0.5368], ["N", 0.5, 0.5, 0.5368], ["N", 0.6667, 0.8333, 0.5368], ["N", 0.5, 0.0, 0.5368], ["N", 0.6667, 0.3333, 0.5368], ["N", 0.8333, 0.6667, 0.5368], ["N", 0.8333, 0.1667, 0.5368], ["Ga", 0.0, 0.5, 0.4944], ["Ga", 0.1667, 0.8333, 0.4944], ["Ga", 0.0, 0.0, 0.4944], ["Ga", 0.1667, 0.3333, 0.4944], ["Ga", 0.3333, 0.6667, 0.4944], ["Ga", 0.3333, 0.1667, 0.4944], ["Ga", 0.5, 0.5, 0.4944], ["Ga", 0.6667, 0.8333, 0.4944], ["Ga", 0.5, 0.0, 0.4944], ["Ga", 0.6667, 0.3333, 0.4944], ["Ga", 0.8333, 0.6667, 0.4944], ["Ga", 0.8333, 0.1667, 0.4944], ["N", 0.1667, 0.6667, 0.4806], ["N", 0.3333, 1.0, 0.4806], ["N", 0.1667, 0.1667, 0.4806], ["N", 0.3333, 0.5, 0.4806], ["N", 0.5, 0.8333, 0.4806], ["N", 0.5, 0.3333, 0.4806], ["N", 0.6667, 0.6667, 0.4806], ["N", 0.8333, 1.0, 0.4806], ["N", 0.6667, 0.1667, 0.4806], ["N", 0.8333, 0.5, 0.4806], ["N", 0.0, 0.8333, 0.4806], ["N", 1.0, 0.3333, 0.4806], ["Ga", 0.1667, 0.6667, 0.4383], ["Ga", 0.3333, 1.0, 0.4383], ["Ga", 0.1667, 0.1667, 0.4383], ["Ga", 0.3333, 0.5, 0.4383], ["Ga", 0.5, 0.8333, 0.4383], ["Ga", 0.5, 0.3333, 0.4383], ["Ga", 0.6667, 0.6667, 0.4383], ["Ga", 0.8333, 1.0, 0.4383], ["Ga", 0.6667, 0.1667, 0.4383], ["Ga", 0.8333, 0.5, 0.4383], ["Ga", 0.0, 0.8333, 0.4383], ["Ga", 1.0, 0.3333, 0.4383], ["N", 0.0, 0.5, 0.4244], ["N", 0.1667, 0.8333, 0.4244], ["N", 0.0, 0.0, 0.4244], ["N", 0.1667, 0.3333, 0.4244], ["N", 0.3333, 0.6667, 0.4244], ["N", 0.3333, 0.1667, 0.4244], ["N", 0.5, 0.5, 0.4244], ["N", 0.6667, 0.8333, 0.4244], ["N", 0.5, 0.0, 0.4244], ["N", 0.6667, 0.3333, 0.4244], ["N", 0.8333, 0.6667, 0.4244], ["N", 0.8333, 0.1667, 0.4244], ["Ga", 0.0, 0.5, 0.3821], ["Ga", 0.1667, 0.8333, 0.3821], ["Ga", 0.0, 0.0, 0.3821], ["Ga", 0.1667, 0.3333, 0.3821], ["Ga", 0.3333, 0.6667, 0.3821], ["Ga", 0.3333, 0.1667, 0.3821], ["Ga", 0.5, 0.5, 0.3821], ["Ga", 0.6667, 0.8333, 0.3821], ["Ga", 0.5, 0.0, 0.3821], ["Ga", 0.6667, 0.3333, 0.3821], ["Ga", 0.8333, 0.6667, 0.3821], ["Ga", 0.8333, 0.1667, 0.3821], ["N", 0.1667, 0.6667, 0.3683], ["N", 0.3333, 1.0, 0.3683], ["N", 0.1667, 0.1667, 0.3683], ["N", 0.3333, 0.5, 0.3683], ["N", 0.5, 0.8333, 0.3683], ["N", 0.5, 0.3333, 0.3683], ["N", 0.6667, 0.6667, 0.3683], ["N", 0.8333, 1.0, 0.3683], ["N", 0.6667, 0.1667, 0.3683], ["N", 0.8333, 0.5, 0.3683], ["N", 0.0, 0.8333, 0.3683], ["N", 1.0, 0.3333, 0.3683], ["H", 0.3333, 1.0, 0.3462], ["H", 0.1667, 0.1667, 0.3462], ["H", 0.3333, 0.5, 0.3462], ["H", 0.5, 0.8333, 0.3462], ["H", 0.6667, 0.6667, 0.3462], ["H", 0.6667, 0.1667, 0.3462], ["H", 0.8333, 0.5, 0.3462], ["H", 0.0, 0.8333, 0.3462], ["H", 1.0, 0.3333, 0.3462], ["Ga", 0.0017, 0.5021, 0.0016], ["Ga", 0.1681, 0.8357, 0.9984], ["Ga", 0.0016, 0.0024, 0.9997], ["Ga", 0.1683, 0.3378, 0.9995], ["Ga", 0.3364, 0.667, 0.9984], ["Ga", 0.3356, 0.171, 0.001], ["Ga", 0.5049, 0.5054, 0.9999], ["Ga", 0.6677, 0.8346, 0.0006], ["Ga", 0.5007, 0.0046, 0.9994], ["Ga", 0.6675, 0.3354, 0.0016], ["Ga", 0.8377, 0.673, 0.0019], ["Ga", 0.8323, 0.1688, 0.0018], ["N", 0.1707, 0.6701, 0.0125], ["N", 0.3327, 0.0009, 0.0133], ["N", 0.1674, 0.1702, 0.013], ["N", 0.336, 0.5019, 0.0137], ["N", 0.4998, 0.8368, 0.0132], ["N", 0.5024, 0.3383, 0.0144], ["N", 0.6708, 0.6715, 0.0149], ["N", 0.8351, 0.0023, 0.0136], ["N", 0.6653, 0.1685, 0.0151], ["N", 0.835, 0.5037, 0.0144], ["N", 0.0053, 0.8382, 0.0144], ["N", 0.0014, 0.3347, 0.0145], ["Ga", 0.1681, 0.6679, 0.0555], ["Ga", 0.3332, 0.9996, 0.0557], ["Ga", 0.1666, 0.1673, 0.0557], ["Ga", 0.3338, 0.5003, 0.0558], ["Ga", 0.4996, 0.8338, 0.0556], ["Ga", 0.5004, 0.3345, 0.0563], ["Ga", 0.667, 0.6672, 0.0565], ["Ga", 0.8336, 0.9999, 0.056], ["Ga", 0.6659, 0.1665, 0.0566], ["Ga", 0.8333, 0.5004, 0.0565], ["Ga", 0.0013, 0.8343, 0.0562], ["Ga", 0.0005, 0.3333, 0.0564], ["N", 0.0, 0.5, 0.07], ["N", 0.1667, 0.8333, 0.07], ["N", 0.0, 0.0, 0.07], ["N", 0.1667, 0.3333, 0.07], ["N", 0.3333, 0.6667, 0.07], ["N", 0.3333, 0.1667, 0.07], ["N", 0.5, 0.5, 0.07], ["N", 0.6667, 0.8333, 0.07], ["N", 0.5, 0.0, 0.07], ["N", 0.6667, 0.3333, 0.07], ["N", 0.8333, 0.6667, 0.07], ["N", 0.8333, 0.1667, 0.07], ["Ga", 0.0, 0.5, 0.1123], ["Ga", 0.1667, 0.8333, 0.1123], ["Ga", 0.0, 0.0, 0.1123], ["Ga", 0.1667, 0.3333, 0.1123], ["Ga", 0.3333, 0.6667, 0.1123], ["Ga", 0.3333, 0.1667, 0.1123], ["Ga", 0.5, 0.5, 0.1123], ["Ga", 0.6667, 0.8333, 0.1123], ["Ga", 0.5, 0.0, 0.1123], ["Ga", 0.6667, 0.3333, 0.1123], ["Ga", 0.8333, 0.6667, 0.1123], ["Ga", 0.8333, 0.1667, 0.1123], ["N", 0.1667, 0.6667, 0.1262], ["N", 0.3333, 1.0, 0.1262], ["N", 0.1667, 0.1667, 0.1262], ["N", 0.3333, 0.5, 0.1262], ["N", 0.5, 0.8333, 0.1262], ["N", 0.5, 0.3333, 0.1262], ["N", 0.6667, 0.6667, 0.1262], ["N", 0.8333, 1.0, 0.1262], ["N", 0.6667, 0.1667, 0.1262], ["N", 0.8333, 0.5, 0.1262], ["N", 0.0, 0.8333, 0.1262], ["N", 1.0, 0.3333, 0.1262], ["Ga", 0.1667, 0.6667, 0.1685], ["Ga", 0.3333, 1.0, 0.1685], ["Ga", 0.1667, 0.1667, 0.1685], ["Ga", 0.3333, 0.5, 0.1685], ["Ga", 0.5, 0.8333, 0.1685], ["Ga", 0.5, 0.3333, 0.1685], ["Ga", 0.6667, 0.6667, 0.1685], ["Ga", 0.8333, 1.0, 0.1685], ["Ga", 0.6667, 0.1667, 0.1685], ["Ga", 0.8333, 0.5, 0.1685], ["Ga", 0.0, 0.8333, 0.1685], ["Ga", 1.0, 0.3333, 0.1685], ["N", 0.0, 0.5, 0.1823], ["N", 0.1667, 0.8333, 0.1823], ["N", 0.0, 0.0, 0.1823], ["N", 0.1667, 0.3333, 0.1823], ["N", 0.3333, 0.6667, 0.1823], ["N", 0.3333, 0.1667, 0.1823], ["N", 0.5, 0.5, 0.1823], ["N", 0.6667, 0.8333, 0.1823], ["N", 0.5, 0.0, 0.1823], ["N", 0.6667, 0.3333, 0.1823], ["N", 0.8333, 0.6667, 0.1823], ["N", 0.8333, 0.1667, 0.1823], ["Ga", 0.0, 0.5, 0.2247], ["Ga", 0.1667, 0.8333, 0.2247], ["Ga", 0.0, 0.0, 0.2247], ["Ga", 0.1667, 0.3333, 0.2247], ["Ga", 0.3333, 0.6667, 0.2247], ["Ga", 0.3333, 0.1667, 0.2247], ["Ga", 0.5, 0.5, 0.2247], ["Ga", 0.6667, 0.8333, 0.2247], ["Ga", 0.5, 0.0, 0.2247], ["Ga", 0.6667, 0.3333, 0.2247], ["Ga", 0.8333, 0.6667, 0.2247], ["Ga", 0.8333, 0.1667, 0.2247], ["N", 0.1667, 0.6667, 0.2385], ["N", 0.3333, 1.0, 0.2385], ["N", 0.1667, 0.1667, 0.2385], ["N", 0.3333, 0.5, 0.2385], ["N", 0.5, 0.8333, 0.2385], ["N", 0.5, 0.3333, 0.2385], ["N", 0.6667, 0.6667, 0.2385], ["N", 0.8333, 1.0, 0.2385], ["N", 0.6667, 0.1667, 0.2385], ["N", 0.8333, 0.5, 0.2385], ["N", 0.0, 0.8333, 0.2385], ["N", 1.0, 0.3333, 0.2385], ["H", 0.3333, 1.0, 0.2606], ["H", 0.1667, 0.1667, 0.2606], ["H", 0.3333, 0.5, 0.2606], ["H", 0.5, 0.8333, 0.2606], ["H", 0.6667, 0.6667, 0.2606], ["H", 0.6667, 0.1667, 0.2606], ["H", 0.8333, 0.5, 0.2606], ["H", 0.0, 0.8333, 0.2606], ["H", 1.0, 0.3333, 0.2606], ["O", 0.9741, 0.4592, 0.6452], ["O", 0.1244, 0.5398, 0.8208], ["O", 0.6322, 0.3253, 0.7983], ["Ta", 0.7735, 0.8134, 0.7682], ["O", 0.128, 0.9843, 0.8397], ["Ta", 0.0703, 0.4246, 0.8536], ["O", 0.6516, 0.8312, 0.9609], ["O", 0.9946, 0.2178, 0.858], ["In", 0.4669, 0.449, 0.8834], ["O", 0.5297, 0.8231, 0.9115], ["O", 0.8073, 0.1738, 0.9626], ["O", 0.8923, 0.7227, 0.8352], ["Ta", 0.8487, 0.3401, 0.9392], ["O", 0.1674, 0.2554, 0.902], ["In", 0.4566, 0.5265, 0.7367], ["O", 0.4542, 0.1657, 0.7547], ["In", 0.6994, 0.5274, 0.9362], ["O", 0.8217, 0.4592, 0.9128], ["Ta", 0.5074, 0.6807, 0.9356], ["O", 0.3877, 0.644, 0.7145], ["Ta", 0.9945, 0.0409, 0.7164], ["O", 0.2833, 0.4463, 0.8417], ["O", 0.3559, 0.2343, 0.862], ["O", 0.8363, 0.6702, 0.6445], ["O", 0.1522, 0.5133, 0.8878], ["O", 0.5096, 0.0319, 0.9594], ["O", 0.7532, 0.356, 0.7484], ["Ta", 0.9797, 0.0843, 0.8892], ["O", 0.6283, 0.4474, 0.8571], ["O", 0.9817, 0.4794, 0.9622], ["O", 0.6646, 0.1816, 0.9149], ["O", 0.5115, 0.0161, 0.6443], ["O", 0.6229, 0.7959, 0.7412], ["O", 0.096, 0.9974, 0.8996], ["Ta", 0.2873, 0.1517, 0.7605], ["Ta", 0.019, 0.8491, 0.8093], ["Ta", 0.1681, 0.3989, 0.9214], ["O", 0.403, 0.4004, 0.6977], ["O", 0.9636, 0.3033, 0.9148], ["O", 0.8865, 0.9312, 0.8011], ["In", 0.1528, 0.6447, 0.7163], ["O", 0.9968, 0.9819, 0.9599], ["O", 0.6882, 0.8233, 0.6464], ["O", 0.5411, 0.5411, 0.9611], ["O", 0.4047, 0.7735, 0.8238], ["O", 0.1448, 0.7794, 0.8025], ["Ta", 0.7741, 0.5138, 0.73], ["Ta", 0.9809, 0.3328, 0.6701], ["O", 0.3309, 0.9358, 0.8584], ["In", 0.3305, 0.9676, 0.6704], ["O", 0.1844, 0.1013, 0.7235], ["Ta", 0.4829, 0.6492, 0.8225], ["O", 0.6737, 0.3387, 0.9611], ["O", 0.349, 0.1735, 0.6493], ["In", 0.708, 0.3245, 0.8783], ["In", 0.7823, 0.7308, 0.8715], ["O", 0.8923, 0.858, 0.701], ["O", 0.8906, 0.3906, 0.8555], ["Ta", 0.0069, 0.8442, 0.9387], ["O", 0.1204, 0.4662, 0.6953], ["O", 0.6436, 0.3144, 0.647], ["Ta", 0.6537, 0.1364, 0.6736], ["Ta", 0.4926, 0.8552, 0.7288], ["O", 0.3544, 0.0551, 0.9084], ["Ta", 0.8434, 0.8238, 0.6607], ["O", 0.3328, 0.5552, 0.7888], ["Ta", 0.2546, 0.0436, 0.8719], ["O", 0.952, 0.6228, 0.7164], ["O", 0.1495, 0.9974, 0.7787], ["O", 0.4979, 0.0439, 0.7993], ["O", 0.1607, 0.8407, 0.648], ["O", 0.9849, 0.9788, 0.6441], ["O", 0.4945, 0.4653, 0.6453], ["O", 0.6699, 0.0031, 0.843], ["O", 0.8462, 0.0191, 0.916], ["O", 0.5353, 0.3391, 0.9126], ["In", 0.6648, 0.0026, 0.9344], ["O", 0.1647, 0.3514, 0.9599], ["O", 0.3329, 0.2225, 0.8046], ["O", 0.6013, 0.0359, 0.7465], ["O", 0.6067, 0.975, 0.6946], ["O", 0.5582, 0.1805, 0.8486], ["O", 0.3102, 0.3428, 0.7603], ["O", 0.6299, 0.7497, 0.7976], ["O", 0.3539, 0.653, 0.959], ["O", 0.8133, 0.284, 0.6927], ["O", 0.7854, 0.1749, 0.7921], ["O", 0.667, 0.5923, 0.7483], ["O", 0.3761, 0.7972, 0.7627], ["O", 0.1412, 0.3347, 0.6478], ["Ta", 0.2653, 0.3612, 0.8036], ["Ta", 0.5162, 0.3169, 0.8265], ["O", 0.8126, 0.1651, 0.6461], ["O", 0.1144, 0.5793, 0.759], ["O", 0.3644, 0.1824, 0.962], ["O", 0.3214, 0.8439, 0.7073], ["O", 0.6344, 0.6333, 0.9084], ["Ta", 0.5027, 0.332, 0.6705], ["In", 0.8697, 0.0906, 0.8218], ["In", 0.3219, 0.5091, 0.6734], ["O", 0.366, 0.5123, 0.9123], ["O", 0.3473, 0.6642, 0.6476], ["O", 0.6628, 0.4477, 0.6978], ["O", 0.5014, 0.1605, 0.6902], ["O", 0.5667, 0.6601, 0.8574], ["O", 0.8765, 0.9481, 0.8617], ["Ta", 0.6489, 0.1846, 0.772], ["O", 0.0781, 0.2482, 0.8036], ["O", 0.8863, 0.9992, 0.7491], ["O", 0.4903, 0.4744, 0.8133], ["O", 0.9115, 0.7402, 0.9059], ["Ta", 0.4823, 0.1698, 0.9356], ["Ta", 0.2254, 0.673, 0.7894], ["Ta", 0.498, 0.9806, 0.8354], ["O", 0.8995, 0.7481, 0.772], ["O", 0.8579, 0.6909, 0.9617], ["O", 0.9795, 0.1659, 0.6942], ["O", 0.1478, 0.8309, 0.9578]]}, "definitions": "The barrier for holes is the channel's valence edge less the insulator's, and that for electrons is the insulator's conduction edge less the channel's. By our own rule, the glass's valence edge passes over one filled level for every 20 anions, which in oxides usually puts it 0.2 to 0.7 eV under the highest, and with nitrogen can put it further. Its conduction edge passes over up to as many empty levels that are spread over fewer than ten atoms.", "run_times": ["r²SCAN and HSE06 on the channel's crystal (4 atoms): 11 s on 16 vCPUs (Intel Xeon).", "melt, quench and vibrations of the glass with PET-MAD, 6 runs (96 atoms): 2,368 to 2,606 s each on 4 vCPUs (AMD EPYC).", "r²SCAN relaxation of the glass in the DFT code, 6 runs (96 atoms): 243 to 528 s each on 16 vCPUs (AMD EPYC).", "levels of the glass in the DFT code, once with HSE06 and twice with dielectric-dependent PBE0, 6 runs (96 atoms): 219 to 619 s each on 16 vCPUs (AMD EPYC, Intel Xeon).", "melt and quench of the insulator on the channel with PET-MAD, 10 runs (286 atoms): 1,297 to 4,021 s each on 16 vCPUs (AMD EPYC).", "r²SCAN relaxation of the stack in the DFT code, 10 runs (376 atoms): 356 to 1,114 s each on 16 vCPUs (AMD EPYC, Intel Xeon)."]}